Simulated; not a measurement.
{"formula": "SrMoO3", "space_group": "C2/m", "property": "surface energy and band edges", "of": {"face": "(1 1 0)", "termination": "half a plane of Mo, with 2 O at 1.01 Å beneath it as cut"}, "method": {"name": "r²SCAN+U (U = 2.7 eV on Mo) on a slab", "program": "dft"}, "notes": ["Those differ slightly, which adds to the error of any difference between the runs, and can by itself fail a check.", "The cut leaves half of one plane on each side, and a face that ends in a whole plane can have very different values.", "The cut breaks 14.5 Sr–O (2.62 to 2.70 Å) and 10.9 Mo–O (1.98 to 2.05 Å) bonds per nm², for the two new faces together.", "In the slab, the orbitals that have a U started from the crystal's own filling. The free atoms were slightly shaken. The outer ions' other fillings weren't searched, and one may lie lower.", "The slab is bare and stoichiometric. A learned potential (PET-OMat) chose its cut and starting positions, from which r²SCAN+U relaxed it, with its middle held.", "The remaining notes are on the crystal's structure and ground state.", "The gap in r²SCAN+U may be too narrow, but a U on Mo or W can also open a gap in a crystal that is really a metal.", "r²SCAN+U can choose the wrong magnetic order, or give one to a crystal that really has none.", "With a U, an order of the d orbitals can distort a crystal far more than it really does."], "caution": "Some of these results are doubtful; see the notes after them.", "values": {"surface_energy_J_per_m2": null, "ionisation_energy_eV": null, "electron_affinity_eV": null}, "structure": {"cell": {"a": 7.874, "b": 8.086, "c": 5.596, "beta": 133.94}, "sites": [["Sr", "4i", 0.2489, 0, 0.4986], ["Mo", "4e", 0.25, 0.25, 0], ["O", "4g", 0, 0.2223, 0], ["O", "4h", 0, 0.2142, 0.5], ["O", "4i", 0.3062, 0, 0.0582]], "relaxed_in": "r²SCAN+U (U = 2.7 eV on Mo)", "starting_structure": "a calculated one from the Materials Project", "slab": {"atoms": 60, "thickness_A": 13.9, "surface_cell": {"a": 5.71, "b": 9.68, "gamma": 90.6}}}, "ground_state": {"method": "r²SCAN+U", "program": "dft", "energy_above_hull_meV_per_atom": 9, "magnetic_order": "antiferromagnetic"}, "notes_on_the_results": {"notes": ["The slab, or the cell that it's set against, may not have kept the crystal's state of spins and orbitals. So its figures are unreliable, and none is given as a value.", "The remaining notes are on the crystal's structure and ground state.", "The crystal's relaxation began in space group Imma with 10 atoms in the primitive cell, and didn't keep that symmetry.", "The crystal lies 9 meV per atom above another structure of this formula, one from the Materials Project in space group P-1.", "Against the structure on which the magnetic orders were first compared, the lowest one's relaxation strains the crystal by up to 1.3% and shifts atoms by up to 0.09 Å."], "on_the_method": {"known_error": "None applies, since it gives no value."}}, "run_times": {"this_property": ["The learned potential PET-OMat, first guess at the structure, which DFT may not use (20 atoms): 10 s on 4 vCPUs (AMD EPYC).", "The learned potential PET-OMat, screening and relaxations of candidate slabs, 5 runs: from 58 s (at most 96 atoms, 1 face) to 7.2 min (at most 200 atoms, 3 faces) on 16 vCPUs (AMD EPYC), summing to 16 min.", "r²SCAN+U single point, 15 runs (spin-polarised): from 14 s (20 atoms, 120 k-points) to 12 min (100 atoms, 15 k-points, cell with vacuum) on 16 vCPUs (AMD EPYC), summing to 55 min.", "r²SCAN+U relaxation in a fixed cell, 11 runs (spin-polarised): from 1.8 min (20 atoms, 120 k-points, 6 steps) to 16 min (100 atoms, 12 k-points, cell with vacuum, 10 steps) on 16 vCPUs, summing to 76 min.", "r²SCAN+U single point with band energies, 3 runs (spin-polarised): from 8 s (20 atoms, 75 k-points, bands at 1 k-point) to 8.7 min (100 atoms, 15 k-points, bands at 22 k-points, cell with vacuum) on 16 vCPUs (AMD EPYC), summing to 17 min.", "r²SCAN+U single point with band energies (20 atoms, 30 k-points, bands at 1 k-point, spin-polarised): 12 s on 4 vCPUs (AMD EPYC).", "HSE06 single point with band energies (20 atoms, 30 k-points, bands at 5 k-points, spin-polarised): 64 s on 16 vCPUs (AMD EPYC).", "PBEsol+U single point, 2 runs (20 atoms, 16 k-points, spin-polarised): 10 to 11 s each on 4 vCPUs (AMD EPYC).", "PBEsol+U search for the lowest filling of the orbitals (20 atoms, 16 k-points, spin-polarised, light settings): 2.4 min on 4 vCPUs (AMD EPYC).", "HSE06 single point with band energies (20 atoms, 30 k-points, bands at 5 k-points, spin-polarised): 7.6 min on 16 vCPUs (AMD EPYC).", "Together these used 46 vCPU-hours.", "These runs were for 6 cuts of its faces together."]}}